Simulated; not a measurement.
{"series": "infrared bands: recombinative desorption, as the crystal changes (reaction: H* + H* → H₂(g); face: (0001); cover of the other sites: H; site: two neighbouring top atoms)", "what_changes": "the crystal", "about": "These values are gathered from the members' own records, and the series may have further members that aren't given here. A pair of members is compared in the methods that have both. The methods disagree on it if two put it in opposite orders, each by more than any stated margin, and it's otherwise too close to tell if one is within that margin. Signs are counted likewise. A percentage is null where the mean size is within the margin. Agreement between methods doesn't show that they're right.", "quantities": [{"quantity": "the harmonic wavenumber of the mean A–H stretch of AH, before the step, in cm⁻¹", "methods_and_checks": ["Plane-wave PAW DFT on slabs in VASP 6.6.1, with each method's force constants at its own minimum, for the atoms around the named group alone. In the quantity's name, M stands for an added group's central atom, A for one of the face's own atoms other than C, N, O or a chalcogen, and Hal for a halogen. A mean is over r²SCAN+rVV10's modes of that motion, by our code's assignment, whatever their phase or intensity, so neither it nor a highest mode need be where a member's band peaks. The other methods' modes are matched to those. Anharmonicity, which these values lack, lowers a stretch of H by about 4%, or more if it's hydrogen-bonded. Against 31 measured bands of groups on semiconductors, r²SCAN+rVV10's wavenumbers (with anharmonicity for stretches of H, and otherwise harmonic) are a median 0.6% off, or 12 cm⁻¹, with 12 too high. 30 are within 6%, and the worst is 7% off. Of 23 differences of 20 cm⁻¹ or more between like bands, 23 have the right sign, and their median error is 30%. That passed our marks, which were a median of 2.5%, nine in ten within 6%, four signs in five, and differences to 50%."], "members": [{"member": "Al₀.₂₅Ga₀.₇₅N, at two neighbouring top atoms (Ga–H and Ga–H), with one top atom in four uncovered", "note": "Here it's the mean Ga–H stretch of GaH on three N.", "r²SCAN+rVV10": 2007.0, "rev-vdW-DF2": 1944.0, "PBEsol": 1957.0}, {"member": "GaN, at two neighbouring top atoms (Ga–H and Ga–H), with one top atom in four uncovered", "note": "Here it's the mean Ga–H stretch of GaH on three N.", "r²SCAN+rVV10": 1992.0, "rev-vdW-DF2": 1928.0, "PBEsol": 1942.0}], "agreement": {"margin": 10.0, "all methods": {"on_each_member's_sign": {"agree": 2, "disagree": 0}, "on_each_pair's_order": {"agree": 1, "disagree": 0}}, "rev-vdW-DF2 against r²SCAN+rVV10": {"on_each_member's_sign": {"agree": 2, "disagree": 0}, "on_each_pair's_order": {"agree": 1, "disagree": 0}, "mean_difference": -63.5, "mean_absolute_difference_as_percent_of_the_mean_size": 3.2, "mean_absolute_difference_in_changes_between_members_as_percent_of_their_mean_size": 6.7}, "PBEsol against r²SCAN+rVV10": {"on_each_member's_sign": {"agree": 2, "disagree": 0}, "on_each_pair's_order": {"agree": 1, "disagree": 0}, "mean_difference": -50.0, "mean_absolute_difference_as_percent_of_the_mean_size": 2.5, "mean_absolute_difference_in_changes_between_members_as_percent_of_their_mean_size": 0.0}}}]}